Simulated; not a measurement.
{"formula": "Na3PaSn2Se6", "space_group": "C2/m", "property": "spin–orbit splittings at the band edges", "method": {"name": "r²SCAN with spin–orbit coupling", "program": "dft", "known_error": "In our tests on 11 semiconductors with no atom heavier than tellurium, r²SCAN's split-off energies were typically 5% under the measured ones (in Carrier and Wei, arXiv:cond-mat/0403409), while its gaps are usually too narrow, and its spin splittings have had only one test against measurement (Sakano et al., arXiv:1205.3005)."}, "notes": ["The bands, and so the gap, were made self-consistent with spin–orbit coupling, with no atom moved.", "The crystal has an inversion, which with time reversal keeps every level twofold, so no band's spins are split.", "Coordinates of k are in the reciprocal axes of the conventional cell.", "The remaining notes are on the crystal's structure and ground state.", "Few compounds of Pa have been made, so a missing competing phase is likelier than usual.", "With spin–orbit coupling a gap in r²SCAN+rVV10 is usually too narrow, so it needn't be nearer the real one than the gap without."], "caution": "The crystal's structure or ground state is in some doubt; see the notes after the results.", "structure": {"cell": {"a": 7.366, "b": 12.768, "c": 7.133, "beta": 110.26}, "sites": [["Na", "2a", 0, 0, 0], ["Na", "4g", 0, 0.3258, 0], ["Pa", "2d", 0, 0.5, 0.5], ["Sn", "4h", 0, 0.1651, 0.5], ["Se", "4i", 0.2648, 0, 0.7329], ["Se", "8j", 0.2352, 0.3432, 0.7347]], "relaxed_in": "r²SCAN+rVV10", "starting_structure": "a calculated one from the Alexandria database"}, "values": {"r²SCAN_gap_without_the_coupling_eV": 1.04, "r²SCAN_gap_with_the_coupling_eV": 0.87, "valence_top_at": "zone-boundary point k = (0, 1, 0)", "conduction_bottom_at": "near k = (0.67, 0, −0.08)", "valence_spin_splitting_meV": 0, "valence_spin_splitting_coefficient_α_eV_Å": 0, "conduction_spin_splitting_meV": 0, "conduction_spin_splitting_coefficient_α_eV_Å": 0}, "ground_state": {"method": "r²SCAN+rVV10", "program": "dft", "energy_above_hull_meV_per_atom": 2, "magnetic_order": "none"}, "notes_on_the_results": {"notes": ["Without the coupling, neither edge is a threefold level that lies clear of the other bands, so no split-off energy is given.", "The remaining notes are on the crystal's structure and ground state.", "At its size, the gap in r²SCAN+rVV10 is typically 20 to 40% too narrow, by our tests, and can be under half the real one."]}, "run_times": {"this_property": ["r²SCAN single point, 2 runs (12 atoms): 16 s (36 k-points) and 35 s (135 k-points) on 4 vCPUs (Intel Xeon).", "r²SCAN single point with band energies (12 atoms, 36 k-points, bands at 80 k-points): 11 s on 16 vCPUs (AMD EPYC).", "r²SCAN single point with band energies (12 atoms, 36 k-points, bands at 46 k-points): 45 s on 4 vCPUs (Intel Xeon).", "r²SCAN+SOC single point with band energies (12 atoms, 36 k-points, with a search for the band edges over many further k-points): 29 s on 16 vCPUs (Intel Xeon).", "Together these used 17 vCPU-minutes."]}}